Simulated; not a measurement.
{"formula": "Li2PdF6", "space_group": "P4_2/mnm", "property": "Seebeck coefficient against doping and temperature", "of": {"carriers": "holes"}, "method": {"name": "Boltzmann equation at a constant relaxation time, on r²SCAN's bands with spin–orbit coupling", "program": "The DFT code and BoltzTraP2 26.3.1", "known_error": "In our only tests with gaps over 1 eV in r²SCAN, on three oxides and TiCoSb, whose gaps reach 2.2 eV, it fell short of all 14 measured coefficients, typically by a third. Our checks add no k-points between the lines that a note describes, so a value can occasionally be off by several times what they show, above all where many bands cross near an edge, as in a supercell."}, "notes": ["Each mass is that of one parabolic band with as many holes and the same conductivity or Seebeck coefficient.", "While one sign of carrier conducts, the coefficient depends on how the relaxation time changes with energy, and not on its length. The second set of values has scattering in proportion to the density of states, which in doped crystals missed measurements by more, nearly always falling short, and sometimes had the wrong sign.", "Doping only moves the Fermi level in the static crystal's bands, which is crude at 10²¹ per cm³. Phonon drag and polarons are left out, and whether the crystal can be so doped or so heated isn't calculated.", "The remaining notes are on the crystal's structure and ground state.", "In our tests on compounds of Rh, Ir, Pd, Pt or Au with oxygen or a halogen, the gap in r²SCAN was typically 30 to 50% narrower than HSE06's, which may itself be too wide."], "caution": "Some of these results are doubtful; see the notes after them.", "values": {"net_doping_per_cm3": [1e+18, 1e+19, 1e+20, 1e+21], "seebeck_coefficient_microvolt_per_K": {"300 K": [787, 589, 390, 194], "600 K": [834, 636, 437, 238], "900 K": [859, 660, 462, 262]}, "seebeck_coefficient_with_scattering_by_density_of_states_microvolt_per_K": {"300 K": [755, 557, 358, 158], "600 K": [808, 610, 411, 211], "900 K": [839, 641, 442, 243]}, "seebeck_coefficient_by_axis_microvolt_per_K": {"a": {"300 K": [786, 588, 389, 193], "600 K": [833, 634, 436, 236], "900 K": [856, 658, 459, 260]}, "c": {"300 K": [872, 674, 475, 274], "600 K": [892, 694, 495, 294], "900 K": [928, 730, 531, 332]}}, "conductivity_over_relaxation_time_1e18_per_ohm_m_s": {"300 K": [0.0029, 0.029, 0.29, 2.7], "600 K": [0.0017, 0.017, 0.17, 1.6], "900 K": [0.0012, 0.012, 0.11, 1.1]}, "conductivity_over_relaxation_time_by_axis_1e18_per_ohm_m_s": {"a": {"300 K": [0.0043, 0.043, 0.42, 4.0], "600 K": [0.0025, 0.025, 0.25, 2.3], "900 K": [0.0017, 0.017, 0.17, 1.6]}, "c": {"300 K": [0.00011, 0.0011, 0.012, 0.13], "600 K": [0.00012, 0.0012, 0.012, 0.12], "900 K": [0.00011, 0.0011, 0.011, 0.11]}}, "fermi_level_below_the_valence_band_top_eV": {"300 K": [-0.19, -0.13, -0.07, 0.0], "600 K": [-0.43, -0.31, -0.19, -0.06], "900 K": [-0.68, -0.5, -0.32, -0.14]}, "conductivity_mass_in_electron_masses": {"300 K": [9.8, 9.8, 9.9, 11], "600 K": [17, 17, 17, 18], "900 K": [24, 24, 25, 26]}, "seebeck_mass_in_electron_masses": {"300 K": [9.7, 9.7, 9.7, 9.1], "600 K": [7.0, 7.0, 7.0, 6.6], "900 K": [5.6, 5.6, 5.6, 5.4]}, "highest_power_factor_over_relaxation_time_1e10_W_per_m_K2_s": {"300 K": 10, "600 K": 9.0, "900 K": 7.5}, "doping_at_that_power_factor_per_cm3": {"300 K": 1e+21, "600 K": 1e+21, "900 K": 1e+21}, "seebeck_coefficient_at_that_power_factor_microvolt_per_K": {"300 K": 194, "600 K": 238, "900 K": 262}, "gap_of_these_bands_eV": 2.48}, "structure": {"cell": {"a": 4.614, "c": 9.011}, "sites": [["Li", "4e", 0, 0, 0.3363], ["Pd", "2a", 0, 0, 0], ["F", "4f", 0.2939, 0.2939, 0], ["F", "8j", 0.3064, 0.3064, 0.3397]], "relaxed_in": "r²SCAN", "starting_structure": "a calculated one from the Materials Project"}, "ground_state": {"method": "r²SCAN", "program": "dft", "energy_above_hull_meV_per_atom": 0, "magnetic_order": "none"}, "notes_on_the_results": {"notes": ["The holes are so heavy that they may hop rather than move in bands, which the calculation assumes.", "The bands have a gap of 2.48 eV, against a gap of 2.49 eV without spin–orbit coupling.", "Within 0.3 eV of their top, the valence bands have maxima at A (one valley, shared by 2 bands), at Z (one valley, shared by 2 bands, 0.06 eV lower) and at a point near k = (0.26, 0, 0) (one valley, 0.26 eV lower). Here k is in the reciprocal axes of the conventional cell. Valleys with a barrier of under 15 meV between them count as one. Where two bands cross, the interpolation can make the crossing look like a valley.", "The sums count the calculated bands' states within 1.2 eV of the band edges, with BoltzTraP2's limit on the Fermi function's argument (fd._FD_XMAX) set to 60. For the second set, our script finds the mean squared velocity at each energy in bins of 0.005 meV, on up to eight randomly shifted k-meshes.", "BoltzTraP2 interpolated the bands from 305 k-points that symmetry leaves distinct, and misses further points near the edges by about 2 meV. The crystal's lattice planes lie up to 9.0 Å apart, so each k-point near a band edge was put on a line of 12 across the zone, at right angles to those planes. As a check, the sums were repeated with lines of half as many, and with a Fourier series that is smoother from one line to the next, each time with other random shifts. That changes the given tables of Seebeck coefficients and conductivities by 2% or less, with a coefficient's size taken as at least 86 μV/K and at most 500.", "The values without an axis are for grains of all orientations side by side. It can conduct under 5% as well along c as it does at best, so the coefficient there is of little use.", "The highest power factor is sought among the dopings of 10¹⁷ to 10²¹ per cm³ that give the coefficient the carriers' own sign, and leave the Fermi level within 0.5 eV of the gap. At 300, 600 and 900 K it is still rising at one of those limits."]}, "run_times": {"this_property": ["r²SCAN+SOC single point with band energies, 3 runs (18 atoms, 75 k-points): from 12 s (bands at 30 k-points) to 36 s (bands at 121 k-points) on 16 vCPUs (AMD EPYC), summing to 60 s.", "r²SCAN+SOC single point with band energies (18 atoms, 75 k-points, bands at 159 k-points): 54 s on 16 vCPUs (Intel Xeon).", "BoltzTraP2, band interpolation and Boltzmann transport, 3 runs (18 atoms, 12 bands): from 9 s to 13 s (both of those: 305 irreducible k-points) on 4 vCPUs (AMD EPYC), summing to 33 s.", "BoltzTraP2, band interpolation and search for valleys (18 atoms, 12 bands, 152 irreducible k-points): 3 s on 4 vCPUs (AMD EPYC).", "Together these used 33 vCPU-minutes."]}}